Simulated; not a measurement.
{"formula": "Rb2SnF8", "space_group": "C2/m", "property": "relaxed structure and formation energy", "method": {"name": "r²SCAN", "program": "dft", "known_error": "On oxides and halides in our tests, it missed measured formation enthalpies by 0.07 eV per atom and volumes by 1% on average. Its competing phases and elements may have used any of our builds. Put on one zero, their energies agreed within 0.13 meV per atom in nine of ten, but about one magnetic run in fifty ended in another state."}, "notes": ["The values with spin–orbit coupling rest on a further run, with no atom moved. All the others leave it out.", "The hull is built from a list of measured and predicted phases of these elements, in the same method. Most of those were relaxed by a learned potential and then loosely by DFT, which in a few left the potential's cell as it was.", "A label such as F1 counts that element's sites, in the structure's order.", "The formation energy is relative to bcc Rb, grey Sn and F₂ molecules.", "Our list of phases has no other structure of this formula, so none was compared.", "The gap of a halide in r²SCAN is typically 25 to 35% too narrow, by our tests."], "values": {"formation_energy_eV_per_atom": -2.439, "energy_above_hull_meV_per_atom": 24, "cohesive_energy_eV_per_atom": 3.51, "band_gap_eV": 3.94, "gap_is_direct": true, "least_direct_gap_eV": 3.94, "density_g_per_cm3": 3.62, "volume_Å3_per_atom": 18.4, "magnetic_order": "none", "formation_energy_with_spin_orbit_eV_per_atom": -2.437, "band_gap_with_spin_orbit_eV": 3.94, "least_direct_gap_with_spin_orbit_eV": 3.94, "dimensions_of_bonding": 3, "is_polar": false, "nearest_neighbours_Å": {"F–F": 1.41, "Sn–F": 1.97, "Rb–F": 2.81}, "neighbours": {"Rb": "8 F at 2.81 to 3.39 Å [4 more F at 3.55 to 3.62 Å]", "Sn": "6 F (4 at 1.97 and 2 at 1.99 Å) [SnF₆ octahedron]", "F1": "1 Sn at 1.99 Å and 3 Rb (1 at 2.81 and 2 at 3.22 Å)", "F2": "1 F at 1.41 Å and 1 Rb at 3.39 Å", "F3": "1 Sn at 1.97 Å and 2 Rb at 2.81 and 2.91 Å"}, "shortest_distances_of_other_pairs_Å": {"Rb–Sn": 3.89}, "lowest_mixture_of_other_formulas": [{"formula": "Rb2SnF6", "space_group": "P-3m1", "share_of_atoms": 0.818, "formation_energy_eV_per_atom": -3.0, "structure_is_from": "the Materials Project"}, {"formula": "F2", "space_group": "C2/c", "share_of_atoms": 0.182, "formation_energy_eV_per_atom": -0.048, "structure_is_from": "the Materials Project"}], "energy_above_that_mixture_meV_per_atom": 24}, "structure": {"cell": {"a": 11.011, "b": 6.134, "c": 6.883, "beta": 119.48}, "sites": [["Rb", "4i", 0.2537, 0, 0.7487], ["Sn", "2a", 0, 0, 0], ["F", "4i", 0.1746, 0, 0.2933], ["F", "4i", 0.4269, 0, 0.4561], ["F", "8j", 0.0778, 0.2259, 0.8898]], "relaxed_in": "r²SCAN", "before_relaxation": {"source": "a calculated one from the Alexandria database", "space_group": "C2/m", "cell": {"a": 11.422, "b": 6.68, "c": 6.884, "beta": 122.57}, "sites": [["Rb", "4i", 0.2535, 0, 0.769], ["Sn", "2a", 0, 0, 0], ["F", "4i", 0.1789, 0, 0.3124], ["F", "4i", 0.4257, 0, 0.4538], ["F", "8j", 0.0775, 0.2106, 0.8933]]}}, "notes_on_the_results": {"notes": ["DFT reaches this structure both by itself and after a learned potential has taken the relaxation's first steps. No distortion of lower symmetry was looked for, except any that an order of spins or orbitals brings, so the crystal may be unstable against one.", "No moments survive from a start with parallel spins.", "The band gap is direct, at the zone-boundary point k = (1, 0, 0). The valence bands are as high at the zone-boundary point k = (1, 0, −0.5), to within 0.01 eV. The conduction bands are as low at a point near k = (0.52, 0, 0.02), to within 0.01 eV. Here k is in the reciprocal axes of the conventional cell."]}, "run_times": {"relaxation_and_ground_state": ["The learned potential PET-MAD, first guess at the structure, which DFT may not use (11 atoms): 11 s on 4 vCPUs (Intel Xeon).", "r²SCAN single point, 3 runs (11 atoms): from 7 s (30 k-points) to 10 s (48 k-points, spin-polarised) on 4 vCPUs (AMD EPYC), summing to 27 s.", "r²SCAN relaxation, 3 runs (11 atoms): from 7 s (30 k-points, 2 steps) to 18 s (48 k-points, 9 steps) on 4 vCPUs (AMD EPYC), summing to 40 s.", "r²SCAN relaxation (11 atoms, 200 k-points, 2 steps): 5 s on 16 vCPUs (AMD EPYC).", "r²SCAN single point with band energies (11 atoms, 48 k-points, bands at 103 k-points): 12 s on 16 vCPUs (Intel Xeon).", "r²SCAN single point with band energies (11 atoms, 48 k-points, bands at 31 k-points): 10 s on 4 vCPUs (AMD EPYC).", "r²SCAN+SOC single point with band energies (11 atoms, 30 k-points, bands at 12 k-points): 6 s on 16 vCPUs (AMD EPYC).", "Together these used 12 vCPU-minutes."]}}